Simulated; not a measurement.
{"formula": "AlVO4", "space_group": "I-4", "property": "point defect", "of": {"defect": "V vacancy"}, "method": {"name": "r²SCAN supercell at one k-point, searched from several starting structures in PBEsol, corrected for its size, and set against HSE06's band edges", "program": "VASP 6.6.1, with our DFT code for the band edges and the permittivity, and pydefect 0.10.1 for the correction"}, "notes": ["Charges from +1 to −5 were calculated, in a supercell of 48 atoms whose images lie 11.1 Å apart. There, at one mean-value k-point, away from Γ, VASP relaxed 22 defect structures with PBEsol, and then, with r²SCAN, the best at each charge that the defect held. A relaxation stops, often at its first step in the second functional, once it is predicted to gain under 4 meV more in the first or 8 meV in the second, and that gain is counted. One that runs out of steps may have up to 50 meV left. The size correction (after Kumagai and Oba) uses a static permittivity of 4.4 to 4.5 by axis.", "The remaining notes are on the crystal's structure and ground state.", "In our tests on thirteen oxides of pentavalent V, the gap in r²SCAN was from 13% narrower than the measured one to 30% wider, and more often wider."], "caution": "Some of these results are doubtful; see the notes after them.", "values": {"stable_charges": null, "transition_levels": null, "formation_energy_with_fermi_level_at_valence_band_top_eV": null, "formation_energy_with_fermi_level_in_mid_gap_eV": null}, "structure": {"cell": {"a": 5.547, "c": 7.937}, "sites": [["Al", "2a", 0, 0, 0], ["V", "2c", 0, 0.5, 0.25], ["O", "8g", 0.0438, 0.2536, 0.1267]], "relaxed_in": "r²SCAN", "starting_structure": "a calculated one from the Open Quantum Materials Database"}, "ground_state": {"method": "r²SCAN", "program": "our DFT code", "energy_above_hull_meV_per_atom": 40, "magnetic_order": "none"}, "notes_on_the_results": {"notes": ["The band edges are HSE06's, by our DFT code, 5.0 eV apart. Aligned by the mean electrostatic potential, HSE06's valence-band top lies 0.74 eV below r²SCAN's, and its conduction-band bottom 0.50 eV above r²SCAN's, whose gap is 3.78 eV with the supercell's settings. Unless it is said below, a deep level stays put while those edges move, so its depth changes by that edge's shift.", "The defect's levels aren't settled, since at a charge of −1 and −5 the whole cell rearranged. Started from the same rearrangement, the perfect supercell gains nothing that matters in PBEsol, so the rearrangement is the defect's own, and reaches too far for this cell.", "The study goes on without counting those runs of the defect, so none of the numbers below is settled. That leaves no calculated state at a charge of −5, though one there may be stable. It may lie far lower, so any formation energy below may be far too high, and any charge beyond those that were calculated is a guess. As the Fermi level rises through the gap, the defect's charge goes from +1 to 0, then −2. (+1/0) lies 2.22 eV above the valence-band top and 2.79 eV below the conduction-band bottom. (0/−2) lies 4.44 eV above the valence-band top and 0.58 eV below the conduction-band bottom. It takes more than one electron at once (negative U), and there the charge −1 lies 0.70 eV higher.", "At a charge of −2, with one unpaired electron and 89% of the atoms' spin on two O, one O atom nearby moves 1.1 Å, and then has 1 O at 1.47 Å, while 3 other O atoms move 0.7 to 1.1 Å. At a charge of 0, with one unpaired electron and 70% of the atoms' spin on one O, one O atom nearby moves 2.5 Å, into the empty site, and then has 2 O at 1.41 to 1.45 Å. At a charge of +1, one O atom nearby moves 2.5 Å, into the empty site, and then has 3 O at 1.44 to 1.52 Å.", "Formation energy, not settled: 9.42 eV with the Fermi level in mid-gap (7.20 eV at the valence-band top and 8.26 eV at the conduction-band bottom), under the conditions of growth that favour the defect most, with a chemical potential, counted from the element at 0 K, of −5.92 eV for V, in equilibrium with O₂ gas at 1000 K and 1 bar and solid V₂O₅ from our own calculations. Under the conditions that favour it least, it costs 0.76 eV more. These energies put the crystal 6 meV per atom above its competing phases of other formulas, which is within the functional's error, so it is taken as level with them, which narrows the chemical potentials' range or fixes them.", "At a charge of +1 the defect can capture an electron from the conduction-band bottom, which frees 2.79 eV. Its luminescence isn't settled, since its levels aren't, so these numbers are only for information. The atoms then move, by 4.5 amu^½ Å in mass-weighted distance, and give 1.99 eV to phonons, so the emission peaks at 0.81 eV. Of that relaxation, 0.24 eV is the correction for the cell's size, mostly for the ions' polarisation beyond it. The motion and its forces are only those within the cell. By the forces that set off that motion, the phonons' mean energy is 30 meV, and so the Huang–Rhys factor is 67. That makes the band 0.57 eV wide at half its height in the cold, and 0.79 eV at 300 K. The two states' parabolas cross 0.08 eV up, which is the classical barrier to capture without light. Any error in HSE06's gap passes into these energies.", "At a charge of +1, −1, −2, −3 and −5 at least one starting structure didn't settle, or rearranged the whole cell, and is left out. At a charge of −3 or above, the vacancy's holes can bond the anions around it in many ways. So further starting structures brought those anions together, or moved one towards the empty site. The most promising new structures, if any, were also relaxed in r²SCAN, and count where it finds them clearly lower. A still lower one isn't ruled out.", "These further numbers aren't settled. States at a charge of −1 and −5 aren't counted, since the whole cell rearranged. If they are counted, then by r²SCAN's own states, at +1, 0, −1, −2, −3 and −5, (0/−1) lies 1.35 eV below the conduction-band bottom, and the uncounted state at a charge of −5 misses being stable by 4.55 eV.", "At a charge of +1 it has in effect become O on V's site beside a vacancy of O. No barrier to that change was calculated, so a plain vacancy may persist, with other levels. Only the nearest neighbours are listed, so longer bonds may be left out.", "The remaining notes are on the crystal's structure and ground state.", "The crystal's relaxation moved far from the starting structure.", "The crystal lies 40 meV per atom above another structure of this formula, one from the Materials Project in space group P-1."], "on_the_method": {"known_error": "This sort of defect wasn't checked systematically, but donors' levels deeper than 0.1 eV were 0.4 eV from measured ones on average, and anion vacancies' 0.6 eV; formation energies were 0.5 eV off for Schottky and Frenkel pairs, nearly all in halides, and a like calculation of neutral oxygen vacancies was 0.8 eV off."}}, "run_times": {"this_property": ["Our DFT code, r²SCAN single point (6 atoms, 4×4×4 k-mesh): 5 s on 4 vCPUs (AMD EPYC).", "Our DFT code, HSE06 single point with band energies (6 atoms, 4×4×4 k-mesh, bands at 1 k-point): 13 s on 16 vCPUs (AMD EPYC).", "Our DFT code, r²SCAN single point with band energies (6 atoms, 6×6×6 k-mesh, bands at 4 k-points): 6 s on 4 vCPUs (AMD EPYC).", "Our DFT code, r²SCAN DFPT Γ-point phonons, permittivity and Born charges with their ground state (6 atoms, 4×4×4 k-mesh, further k-points of its own for the field's response): 20 s on 4 vCPUs (AMD EPYC).", "pydefect, finite-size charge corrections, 27 runs: 2 to 3 s each on 4 vCPUs (AMD EPYC), summing to 64 s.", "Its runs, timed or not, include those on the perfect crystal, and any on an element, but not those behind its hull of competing phases."]}}